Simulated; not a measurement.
{"material": "amorphous SiO₂/largely crystalline HfO₂ with an oxide layer of 75% Ta and 25% V", "family": "dipole layers between amorphous silica and largely crystalline hafnia", "design": {"dopant": "Ta", "codopant": "V", "share": 25}, "added_cations_1e14_per_cm2": {"Ta": 5.44, "V": 1.81}, "method": "Learned potentials made this structure. NEP89 quenched the two films, and PET-MAD relaxed them, and then, with every mass set to 25 u, melted the middle of the stack at 5000 K, held it at 3200 K for 4.5 ps, cooled it to 1400 K in 9 ps and then to 100 K, and relaxed it. r²SCAN at 500 eV (PAW, Γ point, dipole correction) then relaxed it for up to 12 steps, towards 0.12 eV/Å. Atoms tagged 0 stayed where the potentials put them, and those tagged 2 moved as one body. The undoped stacks' and crystalline oxides' values were calculated beforehand in the DFT code, with the same PAW files. A threshold shift is the vacuum step of a blank, which is the same stack with a layer of HfO₂, less this stack's.", "check_against_measurements": "This method missed its check: for six elements, differences between mean shifts were 0.32 V off, where 0.25 was allowed and predicting no change gives 0.44. That supports a large change's direction, and not its size. The other quantities are unchecked. No measured shift was compared for V.", "limits": "There is no silicon channel, gate metal or fixed charge, and the layer was put at the interface by hand. The potentials have no explicit long-range electrostatics. PET-MAD's energies favour large dipoles more than r²SCAN's do, so it probably exaggerates differences between layers. The slab's free faces can set its gap. The melt's height is fixed by an assumed volume for each oxide, which the added thickness mostly repeats.", "note": "This is one small glass. Its step scatters from glass to glass by 0.6 to 1.2 V, depending on the layer, so only the mean of many is a prediction. A state's shares are as the DFT code divides it among the atoms, and another division would give other shares.", "zero_of_the_shifts": "The blank only adds HfO₂ to HfO₂, which should shift nothing, yet its vacuum step lies 0.26 ± 0.05 V from that of the stack with no layer, for an unknown cause. So the zero of these shifts is unsure by about that much, and those from the blank were mostly more negative than the measured ones. This layer's mean shift is negative from the blank and positive from the stack with no layer, so the calculation doesn't show which way it moves a threshold.", "threshold_shift_of_all_cells_V": {"mean": -0.199, "standard_error": 0.051, "cells": 126, "mean_from_the_stack_with_no_layer": 0.058}, "r2SCAN": {"vacuum_step_hafnia_less_silica_eV": -1.728, "slab_gap_eV": 2.626, "highest_filled_state_shares": {"O": 0.93, "Si": 0.0, "Hf": 0.04, "Ta": 0.01, "V": 0.02}, "lowest_empty_state_shares": {"O": 0.28, "Si": 0.01, "Hf": 0.04, "Ta": 0.03, "V": 0.65}, "threshold_shift_V": 0.305, "largest_force_left_eV_per_angstrom": 0.044, "dopants": {"Ta": {"effective_coordination_number": 5.22, "oxygen_bond_angstrom": 1.944, "share_of_its_oxygens_on_Si": 0.26, "share_of_its_oxygens_on_Hf": 0.59}, "V": {"effective_coordination_number": 3.85, "oxygen_bond_angstrom": 1.699, "share_of_its_oxygens_on_Si": 0.25, "share_of_its_oxygens_on_Hf": 0.62}}, "Si_O_Si_bridges": 43, "oxygens_on_one_Si": 10, "O_O_bonds": 0}, "structure_from_the_learned_potentials": {"cell_angstrom": [10.5, 10.5, 30.0], "elements": "O O Si O O O O O O Si Si O Si Si Si O O O Si O O O Si O O O Si Si O O Si O O O Si O Si O O Si O O O O O Si O Si O Si Si O O Si Si Si O O O O O Si O O O O Si Si O O O O Hf Hf O Hf O O Hf O Hf O O Hf Hf O Hf O Hf O O O O O O Hf O O O O O Hf O Hf O O Hf Hf O O Hf O O O O O O O O O Hf O O O O Hf O O Hf Hf Hf O O Hf O Hf Hf O O O O O Hf O O O O O O O O O O O Ta Ta Ta O O O O Ta O O O Ta O V O V O Ta", "tags": "1000010001111101010001000001111010010001110111011001110010010001001010101112121211112221212222111111221111212121222121221211221211112222222211221111111111111111111111111111", "positions_angstrom": [[5.311, 4.471, 10.331], [2.27, 1.735, 8.547], [4.449, 5.534, 6.35], [8.019, 7.15, 5.357], [8.524, 3.012, 6.582], [9.992, 5.44, 10.528], [5.318, 6.712, 5.609], [0.569, 9.319, 8.797], [6.514, 10.289, 7.847], [2.842, 0.78, 9.74], [2.746, 6.244, 12.609], [5.817, 8.89, 9.899], [9.358, 1.975, 12.523], [1.708, 1.254, 12.441], [6.81, 8.898, 8.665], [8.193, 2.607, 13.454], [5.598, 1.404, 5.984], [8.338, 9.027, 9.288], [6.651, 0.181, 6.249], [6.735, 7.722, 7.555], [9.37, 0.597, 8.001], [4.604, 0.219, 13.093], [8.494, 4.187, 7.694], [1.124, 5.967, 8.473], [9.398, 8.479, 7.048], [2.342, 7.92, 7.326], [1.857, 1.486, 6.959], [10.075, 3.806, 10.218], [4.202, 1.189, 10.56], [2.246, 5.235, 13.772], [6.692, 3.261, 13.394], [7.057, 4.287, 8.394], [6.695, 4.696, 12.654], [2.818, 5.676, 6.256], [5.484, 4.293, 8.739], [1.967, 3.697, 15.651], [4.62, 2.615, 6.482], [8.17, 0.663, 5.812], [8.886, 5.684, 7.278], [5.766, 8.309, 11.392], [9.314, 7.27, 16.94], [6.313, 6.794, 11.241], [1.88, 10.378, 6.728], [4.253, 5.716, 12.385], [9.27, 2.757, 11.118], [1.094, 5.524, 10.052], [4.791, 5.529, 7.945], [1.898, 5.294, 15.35], [6.837, 9.061, 12.414], [1.972, 9.331, 7.961], [1.638, 6.504, 7.006], [5.737, 2.382, 12.435], [9.095, 0.35, 12.38], [5.634, 5.391, 11.639], [9.27, 1.555, 6.678], [6.573, 7.714, 5.935], [2.032, 6.257, 11.129], [0.367, 1.914, 6.4], [4.869, 4.063, 5.75], [6.134, 3.4, 14.927], [4.868, 2.918, 8.084], [9.285, 6.987, 6.396], [3.149, 9.836, 8.953], [7.072, 5.506, 16.672], [9.59, 3.572, 8.722], [6.321, 9.27, 5.462], [4.415, 1.516, 12.159], [9.541, 9.507, 8.304], [1.642, 0.835, 10.859], [3.066, 2.214, 6.162], [1.228, 3.868, 10.203], [0.346, 6.641, 6.004], [1.126, 4.44, 20.555], [8.192, 4.141, 20.483], [10.076, 0.361, 20.891], [2.971, 0.61, 23.106], [6.519, 0.388, 21.069], [8.221, 9.701, 22.627], [4.524, 9.262, 20.625], [6.47, 7.296, 24.64], [7.86, 0.679, 16.979], [3.335, 8.73, 17.711], [8.339, 2.666, 16.446], [3.084, 1.359, 19.31], [9.971, 5.857, 23.117], [2.967, 4.483, 24.591], [8.224, 3.192, 24.213], [8.114, 10.417, 15.013], [4.722, 8.444, 24.211], [2.86, 8.138, 20.335], [1.222, 6.973, 22.825], [4.72, 1.728, 22.82], [4.721, 6.975, 22.822], [2.969, 9.733, 24.574], [2.405, 7.654, 13.328], [7.884, 9.254, 20.432], [3.139, 9.739, 15.522], [9.116, 7.949, 14.026], [6.194, 4.289, 18.597], [4.487, 2.704, 19.672], [9.969, 7.295, 24.64], [2.971, 5.856, 23.117], [9.647, 0.321, 17.755], [1.606, 9.806, 16.996], [9.963, 3.203, 20.68], [6.496, 3.04, 20.952], [6.47, 5.86, 23.114], [10.186, 1.636, 19.312], [9.975, 2.043, 24.634], [7.373, 10.456, 18.873], [8.221, 8.447, 24.212], [6.596, 5.62, 20.873], [8.226, 4.452, 22.634], [1.225, 1.727, 22.815], [1.216, 9.699, 22.627], [4.637, 6.165, 19.045], [6.473, 9.739, 24.583], [3.005, 5.237, 20.947], [4.726, 9.7, 22.628], [9.976, 4.485, 24.591], [2.749, 6.884, 18.467], [2.971, 2.039, 24.64], [1.143, 5.67, 18.923], [4.953, 8.298, 14.591], [4.716, 4.449, 22.634], [4.72, 3.192, 24.215], [0.854, 0.91, 15.756], [6.471, 4.486, 24.585], [1.106, 9.343, 20.473], [4.913, 4.553, 20.446], [9.845, 6.862, 19.11], [9.838, 8.345, 20.527], [8.22, 6.976, 22.823], [9.973, 0.608, 23.107], [6.471, 2.046, 24.636], [1.221, 8.443, 24.211], [6.471, 0.61, 23.108], [2.973, 7.293, 24.643], [9.97, 9.737, 24.582], [8.222, 1.727, 22.82], [2.902, 0.218, 21.024], [1.377, 0.159, 18.939], [1.224, 3.192, 24.213], [1.221, 4.448, 22.632], [0.7, 8.549, 15.697], [0.4, 2.059, 12.991], [4.785, 0.186, 19.217], [1.697, 2.647, 19.886], [1.923, 10.344, 13.201], [0.413, 2.769, 17.665], [7.902, 7.664, 19.047], [9.963, 5.719, 20.953], [2.809, 1.41, 17.281], [2.658, 6.137, 16.52], [6.636, 6.277, 18.409], [6.312, 1.644, 19.591], [4.843, 8.913, 16.344], [8.51, 5.296, 18.838], [0.321, 5.819, 15.323], [8.178, 2.316, 19.259], [6.052, 10.229, 16.433], [6.808, 3.612, 16.711], [6.176, 1.964, 17.588], [0.965, 8.193, 18.48], [3.015, 2.212, 12.645], [8.294, 9.535, 13.458], [4.286, 8.477, 11.924], [1.483, 2.269, 16.501], [6.194, 8.304, 20.742], [10.054, 7.36, 15.489], [5.803, 7.612, 17.319], [3.465, 9.234, 13.581]]}, "structure_after_r2SCAN": {"cell_angstrom": [10.5, 10.5, 30.0], "elements": "O O Si O O O O O O Si Si O Si Si Si O O O Si O O O Si O O O Si Si O O Si O O O Si O Si O O Si O O O O O Si O Si O Si Si O O Si Si Si O O O O O Si O O O O Si Si O O O O Hf Hf O Hf O O Hf O Hf O O Hf Hf O Hf O Hf O O O O O O Hf O O O O O Hf O Hf O O Hf Hf O O Hf O O O O O O O O O Hf O O O O Hf O O Hf Hf Hf O O Hf O Hf Hf O O O O O Hf O O O O O O O O O O O Ta Ta Ta O O O O Ta O O O Ta O V O V O Ta", "tags": "1000010001111101010001000001111010010001110111011001110010010001001010101112121211112221212222111111221111212121222121221211221211112222222211221111111111111111111111111111", "positions_angstrom": [[5.272, 4.395, 10.328], [2.27, 1.735, 8.547], [4.449, 5.534, 6.35], [8.019, 7.15, 5.357], [8.524, 3.012, 6.582], [10.065, 5.358, 10.572], [5.318, 6.712, 5.609], [0.569, 9.319, 8.797], [6.514, 10.289, 7.847], [2.818, 0.762, 9.728], [2.745, 6.008, 12.564], [5.797, 8.794, 9.876], [9.346, 1.798, 12.464], [1.666, 1.086, 12.422], [6.81, 8.898, 8.665], [8.17, 2.414, 13.393], [5.598, 1.404, 5.984], [8.334, 9.032, 9.291], [6.651, 0.181, 6.249], [6.735, 7.722, 7.555], [9.37, 0.597, 8.001], [4.525, -0.01, 13.059], [8.494, 4.187, 7.694], [1.124, 5.967, 8.473], [9.398, 8.479, 7.048], [2.342, 7.92, 7.326], [1.857, 1.486, 6.959], [10.107, 3.733, 10.215], [4.169, 1.113, 10.56], [2.139, 4.913, 13.592], [6.666, 3.045, 13.318], [7.057, 4.287, 8.394], [6.705, 4.499, 12.615], [2.818, 5.676, 6.256], [5.484, 4.293, 8.739], [1.708, 3.256, 15.42], [4.62, 2.615, 6.482], [8.17, 0.663, 5.812], [8.886, 5.684, 7.278], [5.7, 8.169, 11.348], [9.116, 6.789, 16.717], [6.286, 6.664, 11.242], [1.88, 10.378, 6.728], [4.285, 5.533, 12.486], [9.324, 2.654, 11.098], [1.139, 5.429, 10.014], [4.791, 5.529, 7.945], [1.675, 4.859, 15.134], [6.744, 8.946, 12.367], [1.972, 9.331, 7.961], [1.638, 6.504, 7.006], [5.731, 2.156, 12.363], [9.086, 0.185, 12.264], [5.63, 5.255, 11.66], [9.27, 1.555, 6.678], [6.573, 7.714, 5.935], [2.169, 6.096, 11.036], [0.367, 1.914, 6.4], [4.869, 4.063, 5.75], [6.009, 3.107, 14.809], [4.868, 2.918, 8.084], [9.285, 6.987, 6.396], [3.149, 9.836, 8.953], [6.73, 5.156, 16.586], [9.59, 3.572, 8.722], [6.321, 9.27, 5.462], [4.379, 1.322, 12.168], [9.541, 9.507, 8.304], [1.597, 0.791, 10.819], [3.066, 2.214, 6.162], [1.254, 3.773, 10.124], [0.346, 6.641, 6.004], [0.851, 3.937, 20.372], [7.922, 3.629, 20.291], [9.786, -0.171, 20.702], [2.684, 0.049, 22.924], [6.168, -0.177, 20.879], [7.934, 9.14, 22.445], [4.28, 8.774, 20.422], [6.183, 6.736, 24.459], [7.676, 0.3, 16.834], [3.004, 8.274, 17.519], [8.142, 2.313, 16.357], [2.831, 0.867, 19.139], [9.684, 5.296, 22.935], [2.68, 3.922, 24.409], [7.937, 2.632, 24.032], [8.027, 10.171, 14.864], [4.435, 7.883, 24.03], [2.609, 7.649, 20.154], [0.935, 6.412, 22.643], [4.433, 1.167, 22.639], [4.434, 6.415, 22.641], [2.682, 9.173, 24.392], [2.325, 7.393, 13.284], [7.635, 8.745, 20.246], [2.982, 9.48, 15.425], [9.017, 7.676, 13.848], [5.941, 3.84, 18.487], [4.238, 2.192, 19.497], [9.682, 6.735, 24.458], [2.684, 5.296, 22.936], [9.45, -0.167, 17.567], [1.329, 9.383, 16.836], [9.693, 2.686, 20.5], [6.242, 2.5, 20.771], [6.183, 5.299, 22.932], [9.964, 1.134, 19.155], [9.688, 1.482, 24.452], [7.158, 9.983, 18.713], [7.934, 7.886, 24.03], [6.313, 5.102, 20.712], [7.939, 3.891, 22.452], [0.938, 1.166, 22.633], [0.93, 9.138, 22.445], [4.31, 5.636, 18.894], [6.186, 9.178, 24.402], [2.721, 4.699, 20.793], [4.44, 9.139, 22.446], [9.689, 3.924, 24.41], [2.47, 6.42, 18.265], [2.684, 1.479, 24.459], [0.887, 5.189, 18.756], [4.772, 7.959, 14.532], [4.43, 3.888, 22.453], [4.434, 2.632, 24.034], [0.597, 0.459, 15.572], [6.185, 3.925, 24.404], [0.841, 8.813, 20.291], [4.626, 4.032, 20.275], [9.583, 6.358, 18.922], [9.575, 7.814, 20.375], [7.933, 6.415, 22.641], [9.686, 0.047, 22.926], [6.184, 1.485, 24.455], [0.934, 7.882, 24.03], [6.184, 0.05, 22.927], [2.687, 6.732, 24.461], [9.684, 9.176, 24.4], [7.936, 1.166, 22.639], [2.652, -0.285, 20.841], [1.128, -0.33, 18.789], [0.937, 2.631, 24.031], [0.934, 3.887, 22.45], [0.588, 8.032, 15.548], [0.368, 1.881, 13.002], [4.517, -0.332, 18.956], [1.429, 2.146, 19.706], [1.828, 10.114, 13.076], [0.152, 2.318, 17.49], [7.683, 7.205, 18.838], [9.674, 5.185, 20.769], [2.518, 1.025, 17.128], [2.402, 5.661, 16.343], [6.32, 5.858, 18.324], [6.059, 1.125, 19.402], [4.629, 8.576, 16.263], [8.23, 4.811, 18.665], [0.097, 5.368, 15.037], [7.926, 1.806, 19.062], [5.952, 9.793, 16.293], [6.598, 3.227, 16.621], [5.934, 1.549, 17.415], [0.679, 7.716, 18.338], [2.988, 2.003, 12.7], [8.28, 9.325, 13.309], [4.2, 8.276, 11.847], [1.208, 1.844, 16.303], [5.922, 7.763, 20.46], [9.871, 6.923, 15.272], [5.46, 7.247, 17.32], [3.349, 9.0, 13.499]]}, "run_times": ["melt and quench of 2 cells with the learned potential PET-MAD, 64 runs (172 atoms): 2,149 to 5,078 s each on 4 vCPUs (AMD EPYC, Intel Xeon).", "r²SCAN relaxation, 128 runs (172 atoms): 144 to 738 s each on 16 vCPUs (AMD EPYC, Intel Xeon).", "HSE06 single point, 4 runs (172 atoms): 580 to 1,245 s each on 16 vCPUs (AMD EPYC, Intel Xeon)."]}